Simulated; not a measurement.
{"formula": "WNi4Pt", "space_group": "F-43m", "property": "magnetic moments under pressure", "method": {"name": "r²SCAN, from cells of slightly less and more volume with the shape and atoms relaxed, at 0 K", "program": "dft", "known_error": "In our tests of r²SCAN on three strongly magnetic metals, the net moment's fall with pressure was within 12% of the measured one in two of them, but three times too small in YFe₂, and in 29 crystals whose d ln m/d ln V was 1 or more, another meta-GGA found no magnetic order in half, and typically differed by a factor of two in the rest."}, "notes": ["The values leave out spin–orbit coupling."], "caution": "The crystal's structure or ground state is in some doubt; see the notes after the results.", "values": {"log_moment_slope_with_log_volume": 3.63, "hydrostatic_bulk_modulus_GPa": 275}, "structure": {"cell": {"a": 6.569}, "sites": [["W", "4a", 0, 0, 0], ["Ni", "16e", 0.6251, 0.6251, 0.6251], ["Pt", "4c", 0.25, 0.25, 0.25]], "relaxed_in": "r²SCAN", "starting_structure": "a calculated one from the Alexandria database"}, "ground_state": {"method": "r²SCAN", "program": "dft", "energy_above_hull_meV_per_atom": 22, "magnetic_order": "ferromagnetic"}, "notes_on_the_results": {"notes": ["With 2% less and more volume (steps of 0.02 in ln V), and the shape and atoms relaxed, in the same magnetic order, the pressure changes by +5.78 and −5.23 GPa, which is a bulk modulus of 275 GPa.", "The integral of the spin density's size, which is 0.24 μB per atom, changes by −7.12% when squeezed and by +7.38% when stretched, so d ln m/d ln V is 3.63. The net moment changes by −0.079 and +0.081 μB per formula unit.", "The remaining notes are on the crystal's structure and ground state.", "DFT often gives a metal weak moments that the real one lacks, so this one's may not be real."]}, "run_times": {"this_property": ["r²SCAN relaxation in a fixed cell, 3 runs (6 atoms, 11×11×11 k-mesh, spin-polarised, 3 steps): 11 to 16 s each on 16 vCPUs (AMD EPYC), summing to 40 s."]}}